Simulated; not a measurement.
{"formula": "AlTaS4", "space_group": "P2/m", "property": "refractive index and optical absorption", "method": {"name": "r²SCAN+rVV10 by independent particles, moved to HSE06's gap, without excitons, local fields, phonons or spin–orbit coupling", "program": "dft", "known_error": "In our tests on 54 crystals with direct gaps over 1.2 eV, it missed the refractive index measured below the gap by 3% on average, while Abbe numbers were about a quarter too high, and absorption near the edge was often only half the measured."}, "caution": "Some of these results are doubtful; see the notes after them.", "values": {"refractive_index_at_long_wavelengths": 3.47, "electronic_permittivity": 12.0, "refractive_index_at_589_nm": 3.51, "refractive_index_at_589_nm_by_polarisation": {"at 29° from c": 2.95, "along b": 3.3, "at 10° from a": 4.23}, "birefringence_at_long_wavelengths": 1.334, "birefringence_at_589_nm": 1.278, "abbe_number": null, "onset_of_direct_absorption_at_1_per_μm_eV": 0.73, "onset_above_band_gap_eV": 0.16, "onset_of_direct_absorption_at_10_per_μm_eV": 1.07, "direct_absorption_at_589_nm_per_μm": 9.6, "efficiency_of_an_ideal_solar_cell_0.5_μm_thick_by_direct_absorption_percent": 16.8}, "structure": {"cell": {"a": 6.035, "b": 3.431, "c": 6.254, "beta": 109.13}, "sites": [["Al", "1a", 0, 0, 0], ["Ta", "1e", 0.5, 0.5, 0], ["S", "2m", 0.2567, 0, 0.7553], ["S", "2n", 0.237, 0.5, 0.2262]], "relaxed_in": "r²SCAN+rVV10", "starting_structure": "a calculated one from the Alexandria database"}, "ground_state": {"method": "r²SCAN+rVV10", "program": "dft", "energy_above_hull_meV_per_atom": 47, "magnetic_order": "none"}, "notes_on_the_results": {"notes": ["Every transition is moved up by 0.40 eV, which makes the least direct gap 0.57 eV, as in HSE06. That is also its band gap.", "The transition across r²SCAN+rVV10's least direct gap, at Γ, is weak: its Kane energy 2|p|²/m is 0.23 eV, as a mean over polarisations. The first transition at that point whose mean Kane energy is 1 eV or more lies 0.18 eV higher.", "Some polarisation reaches 1 per μm at 0.59 eV, and at 0.79 eV all of them do, a spread of 0.21 eV. The first polarisation lies at 12° from a and the last at 6° from c, 65° apart.", "Up to 8 eV, the mean ε₂, smoothed, has peaks of 8.7 at 1.2 eV, 13 at 2.6 eV and 11 at 3.2 eV.", "Light of 589 nm lies above the direct gap, so the index there is the real part of a complex one, which we haven't tested and which can change fast with the wavelength. The mean index rises by 0.4294 from 656 to 486 nm, for an Abbe number of 5.9, which doesn't count, since the crystal absorbs at or near those wavelengths.", "Sunlight (AM1.5G) offers 63.7 mA/cm² above the band gap of 0.57 eV, of which a film 500 nm thick on a mirror, with no reflection at its front, absorbs 60.2. With only the radiative loss of a perfect absorber with that gap, a film's efficiency would be 16.8%. That is as uncertain as the absorption near the edge.", "The shift exceeds the gap that it corrects, so the strength of the absorption near the edge is uncertain. Local fields would lower the index and the absorption most for light polarised perpendicular to its layers. In our tests on four layered semiconductors, that index less the one within the layers was 0.2 to 0.6 too high, so a large birefringence may be half the real one, and a small one many times too small or of the wrong sign.", "The onsets share the error of HSE06's gap. In our tests on 27 semiconductors to which it gave under 1 eV, HSE06 missed the measured gap by 0.2 eV on average.", "The remaining notes are on the crystal's structure and ground state.", "In r²SCAN+rVV10, a gap as narrow as this crystal's is often half the real one, or less."]}, "run_times": {"this_property": ["HSE06 single point with band energies, 2 runs (6 atoms, 128 k-points): 13 s (bands at 1 k-point) and 15 s (bands at 5 k-points) on 16 vCPUs (AMD EPYC).", "HSE06 single point (6 atoms, 128 k-points): 29 s on 16 vCPUs (AMD EPYC).", "r²SCAN+rVV10 single point with independent-particle optics, 2 runs (6 atoms, 250 k-points): 16 s (1 k-point for the optics, 14 empty bands) and 15 min (30 empty bands) on 4 vCPUs (AMD EPYC).", "Together these used 74 vCPU-minutes."]}}